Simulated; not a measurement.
{"formula": "NiRhPt6", "space_group": "P4/mmm", "property": "magnetocrystalline anisotropy and orbital moments", "method": {"name": "r²SCAN with spin–orbit coupling, in the projected form, by second variation, summed by tetrahedra, without the spins' canting", "program": "dft", "known_error": "On 20 ferromagnetic metals in our tests, given their measured structures and orders, it had the measured easy direction for 16 and the anisotropy constant within a factor of two for 10, but another order can reverse its sign. r²SCAN has no unique form for spins that can tilt. On 60 random magnets with small cells, in the DFT code but with smearing, older PAW data and coarser k-meshes, the spin–orbit part in its multicollinear form, which we trust less, differed from the projected form's by a median of 21%, and had the other sign for 6."}, "notes": ["With so heavy an element, second variation can be a third off a self-consistent result.", "The anisotropy is for 0 K, and includes the dipolar energy. We haven't tested the orbital moments against measurements.", "An element's sites are numbered as they come in the structure.", "The remaining notes are on the crystal's structure and ground state.", "The magnetic orders were compared without spin–orbit coupling, which is strong on Rh, and can change which is lowest.", "r²SCAN can give a metal moments that are too large, or that the real one lacks, and can choose the wrong order."], "values": {"anisotropy_constant_MJ_per_m3": -3.53, "anisotropy_energy_meV_per_magnetic_atom": -1.3, "easy_plane_at_right_angles_to": "c", "direction_is_clear_of_the_k_point_error": true, "field_that_turns_it_out_of_the_plane_T": 21, "spin_magnetisation_T": 0.42, "orbital_moments_μB": {"spins along c": {"Ni": 0.037, "Rh": 0.009, "Pt1": 0.094, "Pt2": 0.082, "Pt3": 0.08}, "spins along [110]": {"Ni": -0.016, "Rh": 0.034, "Pt1": 0.089, "Pt2": 0.068, "Pt3": 0.09}}}, "structure": {"cell": {"a": 3.881, "c": 7.783}, "sites": [["Ni", "1a", 0, 0, 0], ["Rh", "1b", 0, 0, 0.5], ["Pt", "1c", 0.5, 0.5, 0], ["Pt", "1d", 0.5, 0.5, 0.5], ["Pt", "4i", 0, 0.5, 0.2457]], "relaxed_in": "r²SCAN", "starting_structure": "a calculated one from the Alexandria database"}, "ground_state": {"method": "r²SCAN", "program": "dft", "energy_above_hull_meV_per_atom": 9, "magnetic_order": "ferromagnetic"}, "notes_on_the_results": {"notes": ["Spin–orbit coupling is added to the collinear state by second variation. In r²SCAN the spin moments within atomic spheres are Ni 1.05, Rh 1.07, Pt1 0.41, Pt2 0.34, Pt3 0.39 μB. The magnetic atoms are taken to be those of Ni and Rh.", "The spins lie in the plane at right angles to c. Along c they cost 1.29 meV per magnetic atom more, so K = −3.53 MJ/m³, to within about 0.15 from the k-points and how they are summed.", "In meV per magnetic atom, the energy along [110] less that along c is made of −1.18 from spin–orbit coupling in second variation with smearing, −0.11 from removing the smearing and +0.00 from the dipolar fields between the atoms (without a sample's shape). Half the change in each element's spin–orbit energy is Ni +0.48, Rh +0.20, Pt −1.78. That splits what two elements cause together equally between them, and would add up to the first part if second order were exact.", "Orbital moments are means over a site's atoms, projected on orthogonalised (Löwdin) atomic orbitals, in second variation, and positive where parallel to the atom's spin.", "As a magnet it has no easy axis, and so no magnetic hardness.", "The dipolar part is summed over the spin density of the run without spin–orbit coupling. It leaves out each atom's field on itself, taking an atom to be all the points that lie nearest to it.", "In its projected form, r²SCAN sees the spin density only along the direction that is being tested, so a tilt of the spins away from that direction has no exchange field. Symmetry lets the spins cant when they lie along some of these directions. The projected form leaves out the energy of that canting, which can exceed the whole anisotropy, and reverse its sign.", "By the DFT code's own check, the state without spin–orbit coupling may be unstable. No lower one was sought, and it could have another anisotropy.", "The finest k-mesh has 11,664 points. The directions' energies are summed on it by tetrahedra, which have no smearing but converge more slowly with the k-mesh. The density, the spin and orbital moments and the elements' shares have a Gaussian smearing of 0.1 eV. The PAW data and the cutoff, of 627 eV, are the defaults of the DFT code."]}, "run_times": {"this_property": ["r²SCAN single point (8 atoms, 432 k-points, spin-polarised): 1.8 min on 4 vCPUs (Intel Xeon).", "NumPy and SciPy, dipolar sum over the spin density: 11 s on 4 vCPUs (Intel Xeon).", "r²SCAN single point with force-theorem magnetic anisotropy, continued from the converged state, 2 runs (8 atoms, 432 k-points, spin-polarised): 10 min (3,456-point k-mesh for the non-self-consistent bands) and 24 min (11,664-point k-mesh for the non-self-consistent bands) on 4 vCPUs (Intel Xeon).", "Together these used 2.4 vCPU-hours."]}}